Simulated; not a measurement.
{"formula": "FePd5Au4", "space_group": "P4/mmm", "property": "magnetocrystalline anisotropy and orbital moments", "method": {"name": "r²SCAN with spin–orbit coupling, in the projected form, by second variation, summed by tetrahedra", "program": "dft", "known_error": "On 20 ferromagnetic metals in our tests, given their measured structures and orders, it had the measured easy direction for 16 and the anisotropy constant within a factor of two for 10, but another order can reverse its sign. r²SCAN has no unique form for spins that can tilt. On 60 random magnets with small cells, in the DFT code but with smearing, older PAW data and coarser k-meshes, the spin–orbit part in its multicollinear form, which we trust less, differed from the projected form's by a median of 21%, and had the other sign for 6. In the projected form, second variation came within 10% of self-consistent runs for 56 of the 58 of those that had both."}, "notes": ["These values belong to the calculated collinear order, which may well not be the real one, and another order would have others.", "With so heavy an element, second variation can be a third off a self-consistent result.", "The anisotropy is for 0 K, and includes the dipolar energy. We haven't tested the orbital moments against measurements.", "An element's sites are numbered as they come in the structure.", "The remaining notes are on the crystal's structure and ground state.", "r²SCAN puts the magnetic metals Cr, Fe and Co too low in energy beside many of their compounds, so one that has been made can seem unstable, most of all where that element is among its competing phases.", "r²SCAN can give a metal moments that are too large, or that the real one lacks, and can choose the wrong order."], "caution": "The crystal's structure or ground state is in some doubt; see the notes after the results.", "values": {"anisotropy_constant_MJ_per_m3": -0.76, "anisotropy_energy_meV_per_magnetic_atom": -0.75, "easy_plane_at_right_angles_to": "c", "direction_is_clear_of_the_k_point_error": true, "orbital_moments_μB": {"spins along c": {"Fe": 0.059, "Pd2": 0.03}, "spins along a": {"Fe": 0.052, "Pd2": 0.03}}}, "structure": {"cell": {"a": 2.879, "c": 18.994}, "sites": [["Fe", "1a", 0, 0, 0], ["Pd", "1d", 0.5, 0.5, 0.5], ["Pd", "2h", 0.5, 0.5, 0.0846], ["Pd", "2h", 0.5, 0.5, 0.2938], ["Au", "2g", 0, 0, 0.1912], ["Au", "2g", 0, 0, 0.397]], "relaxed_in": "r²SCAN", "starting_structure": "a calculated one from the Alexandria database"}, "ground_state": {"method": "r²SCAN", "program": "dft", "energy_above_hull_meV_per_atom": 11, "magnetic_order": "antiferromagnetic", "kind_of_order_is_decided_in_this_method": false}, "notes_on_the_results": {"notes": ["In the calculated order, spins are parallel out to 18.43 Å, and opposed in all of the Fe–Fe pairs at 18.99 Å and in all at 19.21 Å. The real crystal's pattern can be another.", "Spin–orbit coupling is added to the collinear state by second variation. In r²SCAN the spin moments within atomic spheres are Fe ±3.43, Pd2 ±0.29 μB.", "The spins lie in the plane at right angles to c. Along c they cost 0.75 meV per magnetic atom more, so K = −0.76 MJ/m³, to within about 0.01 from the k-points and how they are summed.", "In meV per magnetic atom, the energy along a less that along c is made of −0.58 from spin–orbit coupling in second variation with smearing, +0.03 from removing the smearing and −0.19 from the dipolar fields between the atoms (without a sample's shape). Half the change in each element's spin–orbit energy is Fe −0.03, Pd −0.45, Au −0.11. That splits what two elements cause together equally between them, and would add up to the first part if second order were exact.", "Orbital moments are means over a site's atoms, projected on orthogonalised (Löwdin) atomic orbitals, in second variation, and positive where parallel to the atom's spin.", "The dipolar part is summed over the spin density of the run without spin–orbit coupling. It leaves out each atom's field on itself, taking an atom to be all the points that lie nearest to it.", "In its projected form, r²SCAN sees the spin density only along the direction that is being tested, so a tilt of the spins away from that direction has no exchange field.", "The finest k-mesh has 1,352 points. The directions' energies are summed on it by tetrahedra, which have no smearing but converge more slowly with the k-mesh. The density, the spin and orbital moments and the elements' shares have a Gaussian smearing of 0.1 eV. The PAW data and the cutoff, of 561 eV, are the defaults of the DFT code.", "The remaining notes are on the crystal's structure and ground state.", "The magnetic order is undecided, since the lowest states are too close to rank with confidence."]}, "run_times": {"this_property": ["r²SCAN single point (20 atoms, 169 k-points, spin-polarised): 1.7 min on 8 vCPUs (Intel Xeon).", "NumPy and SciPy, dipolar sum over the spin density: 22 s on 8 vCPUs (Intel Xeon).", "r²SCAN single point with force-theorem magnetic anisotropy, continued from the converged state, 2 runs (20 atoms, 169 k-points, spin-polarised): 4.9 min and 19 min (1,352-point k-mesh for the non-self-consistent bands) on 8 vCPUs (Intel Xeon).", "Together these used 3.5 vCPU-hours."]}}